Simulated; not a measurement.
{"material": "amorphous In₈₀Ga₂₀ oxide", "family": "amorphous oxide semiconductors", "design": {"base": "In", "second": "Ga", "second_percent": 20, "third": null, "third_percent": 0, "fourth": null, "fourth_percent": 0}, "nominal_atomic_percent": {"Ga": 8.0, "In": 32.0, "O": 60.0}, "method": "One cell of this glass, which learned potentials quenched from the melt and DFT then relaxed. One cell's values scatter about the glass's. Springs kept the hot anions from pairing. So fast a quench leaves more disorder than a real glass has, and the composition may really crystallise or unmix. VASP then calculated the cells in r²SCAN+rVV10 at one k-point, without spin. A cell counts as relaxed if no force is over 0.15 eV/Å. A learned potential proposes how the ions follow a strain or a field, and directions in which it slides are pinned. That can leave one cell's modulus a fifth too high. The moduli are Voigt's averages, an upper bound. Neighbours are counted within 1.32 times the cation's usual distance to its three nearest anions, and their means are over the cations. The mean bond length averages each kind of bond's median. The formation energy is from the elements' crystals and molecules, whose runs had their own cutoff and k-meshes, with no correction. The electrons' responses are plain r²SCAN's. ε∞ is from our DFT code, by perturbation theory on a 3×3×3 mesh, with the cells as VASP had relaxed them. The ions' part of κ is VASP's, with Born charges from a finite field at one k-point. The spectrum is VASP's, of independent electrons on a 3×3×3 mesh, with the empty bands raised by HSE06's shift. Tauc's line is fitted where α is 30,000 to 200,000 per cm, and no gap is given where it ends well below the cells' lowest transitions. The index is at 633 nm, from our DFT code's ε∞, with that spectrum's dispersion.", "check_against_measurements": {"summary": "Against measurements on dense films and bulk glasses of oxides and oxynitrides, this method's mean error, and its root-mean-square error in a change, were: density 1% low and 5% (45 cases); Young's modulus 18% low and 21% (29 cases); index 1% high and 3% (34 cases); dielectric constant κ 3% low and 37% (76 cases); Tauc gap 13% low and 23% (31 cases, and 1 with no value). Over amorphous materials of all sorts, they were 1% high and 2% for 50 bond lengths, and 1% high and 13% for 53 coordination numbers. No formation energy or thermal conductivity was compared. Those cases had ε∞ from VASP's finite field at one k-point, so the index and κ with our DFT code's ε∞ haven't been compared with measurements.", "properties": {"density": {"bar": "met", "least_change_taken_as_resolved": "12%"}, "Young's modulus": {"bar": "missed, with an error in a change of 21% (23% among films), against a bar of 11% and 64% for predicting no change", "least_change_taken_as_resolved": "26%"}, "refractive index": {"bar": "missed, with an error in a change of 4.1% among films, against a bar of 3.5% and 19% for predicting no change", "least_change_taken_as_resolved": "7%"}, "dielectric constant κ": {"bar": "missed, with an error in a change of 37% (45% among films), against a bar of 15% and 90% for predicting no change", "least_change_taken_as_resolved": "57%"}, "mean bond length": {"bar": "missed, with an error in a change of 2.7% among films, against a bar of 2% and 22% for predicting no change", "least_change_taken_as_resolved": "4%"}, "mean coordination number": {"bar": "missed, with an error in a change of 13% (15% among films), against a bar of 10% and 69% for predicting no change", "least_change_taken_as_resolved": "17%"}}}, "atoms_in_the_cell": {"Ga": 8, "In": 32, "O": 60}, "density_g_per_cm3": 6.434, "youngs_modulus_gpa": 100.374, "mean_coordination": 5.375, "mean_bond_length_angstrom": 2.11, "formation_energy_ev_per_atom": -1.792, "static_dielectric_constant": 16.031, "refractive_index": 2.157, "bulk_modulus_gpa": 93.617, "shear_modulus_gpa": 37.983, "electronic_dielectric_constant": 4.341, "hse06_gap_between_levels_at_gamma_ev": 2.154, "failures": [], "structure_from_the_learned_potential": {"cubic_cell_side_angstrom": 11.062, "positions_angstrom": {"Ga": [[1.571, 7.001, 6.562], [9.893, 2.906, 9.48], [1.594, 9.531, 3.022], [5.882, 1.236, 0.693], [6.251, 5.616, 4.726], [9.956, 3.15, 5.257], [9.762, 6.056, 10.81], [5.701, 2.918, 3.238]], "In": [[7.077, 3.116, 6.73], [10.401, 8.85, 5.335], [1.612, 2.565, 7.218], [0.438, 0.946, 4.544], [6.927, 5.462, 9.431], [4.717, 9.716, 2.479], [1.462, 6.653, 1.099], [7.112, 8.629, 4.122], [7.865, 0.724, 3.773], [10.181, 5.964, 3.932], [0.666, 8.361, 9.543], [4.392, 4.456, 0.199], [9.641, 5.746, 7.503], [2.114, 10.308, 7.226], [9.899, 10.867, 8.031], [0.061, 3.795, 1.943], [8.116, 3.328, 0.755], [3.044, 0.219, 10.096], [4.038, 7.72, 9.327], [4.452, 2.533, 8.58], [2.867, 1.659, 2.244], [7.035, 0.997, 8.974], [7.31, 6.171, 1.806], [4.254, 8.31, 5.555], [9.614, 8.965, 1.987], [4.13, 5.302, 7.039], [10.837, 0.369, 0.438], [7.317, 9.163, 10.965], [7.315, 8.582, 7.789], [3.116, 6.396, 3.42], [4.961, 0.831, 5.375], [1.521, 4.995, 9.407]], "O": [[9.009, 3.991, 6.555], [8.798, 9.87, 3.923], [7.4, 1.684, 10.841], [0.485, 0.548, 6.849], [3.742, 10.314, 5.97], [5.929, 1.277, 7.218], [4.638, 2.536, 1.361], [0.911, 2.076, 2.774], [6.468, 4.734, 0.402], [7.071, 1.996, 2.243], [10.734, 7.685, 0.442], [5.927, 8.501, 9.491], [4.143, 2.147, 3.926], [4.974, 1.037, 10.009], [1.908, 5.373, 7.344], [0.708, 2.892, 5.421], [5.703, 10.449, 0.872], [0.343, 3.411, 8.623], [2.745, 9.455, 9.233], [0.976, 10.033, 4.724], [9.018, 1.674, 8.409], [3.1, 3.613, 9.895], [9.748, 3.993, 3.656], [6.189, 4.934, 6.41], [10.557, 7.889, 3.464], [6.136, 4.7, 3.112], [4.819, 5.706, 9.258], [10.702, 6.619, 5.911], [1.016, 5.508, 2.921], [3.385, 5.639, 1.503], [3.027, 10.75, 2.931], [2.211, 6.949, 10.143], [9.145, 9.341, 6.844], [7.779, 6.546, 4.092], [1.887, 0.976, 0.461], [5.016, 8.025, 3.536], [7.432, 8.266, 1.952], [9.482, 1.406, 4.856], [6.289, 8.444, 6.029], [10.122, 2.396, 0.284], [4.413, 5.984, 4.982], [8.916, 4.45, 9.821], [0.437, 4.966, 0.199], [3.616, 3.272, 6.852], [2.472, 8.165, 2.186], [8.91, 10.37, 0.673], [8.032, 6.94, 10.779], [6.432, 3.38, 8.737], [0.079, 10.386, 9.655], [3.593, 7.399, 7.311], [9.148, 5.103, 1.429], [7.937, 10.179, 9.043], [7.852, 6.588, 7.937], [0.883, 8.573, 7.351], [0.191, 10.332, 2.144], [6.051, 10.653, 3.962], [2.786, 1.082, 8.208], [10.732, 6.444, 9.115], [2.252, 7.598, 4.952], [6.671, 2.254, 4.832]]}}, "structure_relaxed_by_dft": {"cubic_cell_side_angstrom": 11.024, "positions_angstrom": {"Ga": [[1.571, 6.967, 6.527], [9.836, 2.899, 9.447], [1.605, 9.461, 3.047], [5.873, 1.225, 0.695], [6.243, 5.609, 4.739], [9.927, 3.14, 5.226], [9.726, 6.066, 10.782], [5.674, 2.927, 3.22]], "In": [[7.079, 3.081, 6.718], [10.385, 8.795, 5.341], [1.606, 2.581, 7.174], [0.427, 0.929, 4.507], [6.904, 5.444, 9.381], [4.7, 9.632, 2.461], [1.465, 6.633, 1.1], [7.102, 8.611, 4.133], [7.829, 0.716, 3.767], [10.107, 5.944, 3.898], [0.666, 8.348, 9.516], [4.382, 4.427, 0.166], [9.633, 5.712, 7.485], [2.085, 10.274, 7.171], [9.857, 10.843, 7.992], [0.069, 3.78, 1.938], [8.094, 3.337, 0.785], [3.022, 0.217, 10.055], [4.018, 7.703, 9.285], [4.438, 2.492, 8.519], [2.856, 1.649, 2.237], [7.001, 0.979, 8.957], [7.254, 6.169, 1.809], [4.233, 8.274, 5.525], [9.588, 8.951, 2.003], [4.117, 5.257, 7.028], [10.804, 0.384, 0.46], [7.312, 9.135, 10.933], [7.296, 8.553, 7.771], [3.095, 6.315, 3.423], [4.921, 0.846, 5.355], [1.508, 4.978, 9.38]], "O": [[8.988, 3.98, 6.534], [8.792, 9.839, 3.927], [7.385, 1.709, 10.8], [0.463, 0.567, 6.819], [3.734, 10.274, 5.948], [5.918, 1.232, 7.19], [4.629, 2.537, 1.352], [0.891, 2.056, 2.745], [6.446, 4.731, 0.401], [7.059, 1.997, 2.24], [10.707, 7.686, 0.453], [5.896, 8.49, 9.458], [4.106, 2.154, 3.907], [4.956, 1.017, 9.974], [1.894, 5.318, 7.307], [0.728, 2.895, 5.363], [5.699, 10.398, 0.875], [0.315, 3.417, 8.572], [2.712, 9.415, 9.203], [0.998, 9.996, 4.751], [8.956, 1.687, 8.347], [3.087, 3.588, 9.821], [9.686, 3.962, 3.612], [6.184, 4.906, 6.418], [10.569, 7.864, 3.449], [6.109, 4.718, 3.103], [4.795, 5.692, 9.219], [10.67, 6.581, 5.878], [1.012, 5.482, 2.927], [3.369, 5.575, 1.499], [3.035, 10.706, 2.925], [2.211, 6.919, 10.11], [9.086, 9.322, 6.803], [7.792, 6.53, 4.104], [1.877, 1.006, 0.45], [5.03, 7.943, 3.523], [7.403, 8.252, 1.962], [9.441, 1.389, 4.852], [6.259, 8.384, 6.022], [10.085, 2.408, 0.298], [4.384, 5.933, 4.991], [8.878, 4.461, 9.788], [0.433, 4.951, 0.204], [3.623, 3.223, 6.769], [2.516, 8.13, 2.167], [8.88, 10.373, 0.705], [7.996, 6.955, 10.729], [6.395, 3.368, 8.711], [0.07, 10.372, 9.628], [3.544, 7.37, 7.279], [9.109, 5.143, 1.445], [7.934, 10.14, 9.036], [7.848, 6.575, 7.904], [0.849, 8.542, 7.318], [0.215, 10.308, 2.166], [6.019, 10.606, 3.947], [2.759, 1.074, 8.169], [10.703, 6.442, 9.089], [2.234, 7.584, 4.902], [6.641, 2.257, 4.816]]}}, "run_times": ["melt and quench on the learned potential PET-MAD-S 1.6, 6 runs (100 atoms): 2,100 to 5,028 s each on 16 vCPUs (AMD EPYC, Intel Xeon).", "r²SCAN response to a field in our DFT code, 4 runs (100 atoms): 27 to 30 s each on one H100."]}